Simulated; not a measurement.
{"fragment": "C", "formula": "C", "face": "TiN(100)", "about": "Part of a network of reactions for the thermal atomic layer deposition of TiN on itself. The slab was cut from the crystal at rev-vdW-DF2's lattice (a = 4.230 Å), and is 6.4 Å thick, with its lowest 50% of atoms held and N and Ti outermost. In rev-vdW-DF2 it had the lowest surface energy of 6 endings with the film's own formula, of 6 low-index faces that aren't polar, each in its smallest cell. In rev-vdW-DF2's tests of this slab with Cl, CO and an adatom, a finer k-mesh than the energies' moved an energy of adsorption by up to 0.03 eV (1.4%), a wider cell (where the site was the same) by 0.010 eV (0.5%), and more held layers by 0.12 eV (6.2%), where the percentages are of those energies' mean size. Its low work function can bring the program's warning of density in the vacuum, but 7.5 Å more vacuum moved the energies of NH₃, NH₂ and Br by under 0.001 eV (0.1% of their binding). Vibrations are taken on a rigid slab, so by the reduced mass the stretch of a bond to one of its N, other than H's, can be a quarter or more too low.", "method": "Plane-wave PAW DFT. rev-vdW-DF2 made the structures and vibrations, from starts that learned potentials proposed, and r²SCAN+rVV10, optB88-vdW and RPBE are single points on those structures. optB88-vdW is close kin to rev-vdW-DF2, so their agreement shows little, and RPBE has no dispersion, so it binds large fragments too weakly. A star marks what is adsorbed. Each fragment is alone in its cell on a clean face, where a film that grows is crowded and rough. Energies are electronic, with no zero-point energy unless they say so. The slab is Ti48N48, with its lowest 48 atoms held, in a cell of 1.07 nm² by 22.5 Å, with a dipole correction. Its k-mesh is 2×2 shifted for structures and 3×3 for energies, which are extrapolated from a Gaussian smearing of 0.2 eV. Each energy had a search for lower electronic states. rev-vdW-DF2's also tested for a magnet, and the other methods have spin only where it found one. Free molecules and solids were relaxed in rev-vdW-DF2 too, in cells and meshes of their own, and each method has one cutoff for them and the slab. Atoms count as bonded within 1.22 times the sum of their covalent radii plus 0.1 Å, and hollows of different stacking aren't told apart. Wavenumbers are with the slab held still, so by the reduced mass the stretch of a bond to one of its atoms is too low, by up to about half where that atom is much the lighter.", "search": "The learned potential PET-MAD relaxed 32 starts, which were made by docking it at random sites. Another learned potential relaxed 48 more starts. DFT relaxed 2 of the proposed structures.", "known_errors": ["Against 9 binding energies of H, O and small molecules on Ru, Rh and Ir, derived from measurements, the mean absolute error was 0.33 eV (29% of the mean size) in rev-vdW-DF2, 0.49 (43%) in r²SCAN+rVV10, 0.33 (29%) in optB88-vdW and 0.29 (25%) in RPBE. In rev-vdW-DF2, all of them were too strong. RPBE's error is mostly that of NH₃ and two alkanes, which it binds too weakly or not at all. In rev-vdW-DF2, 7 differences between them of over 0.2 eV (0.61 on average) were 25% off, and 100% had the right sign. So rev-vdW-DF2 missed our pass mark (0.2 eV and 25%, with differences under 50% off and 85% right in sign). Trends between faces are barely tested. No measured case had a halogen, a precursor or a large ligand, or was on Mo or a compound.", "A random 75 early fragments were searched again, about three times as hard and from another seed. In rev-vdW-DF2 that found a state over 0.1 eV lower (3% of a mean formation energy) in 6 of them, by at most 0.8 eV. The larger ones among them had had about 50 to 65 starts on PET-MAD, where later ones have 112."], "formation_energy_eV": {"reaction": "CH4(g) → C* + 2 H2(g)", "rev-vdW-DF2": 3.19, "r²SCAN+rVV10": 3.34, "optB88-vdW": 3.16, "RPBE": 3.57, "range": "0.41 eV, 12% of their mean size (0.18 eV without RPBE)", "signs": "agree"}, "in_rev-vdW-DF2": {"bonded": "C to 1 N and 4 Ti", "bonds_to_the_slab_Å": {"C1–N(s)": [1.31], "C1–Ti(s)": [2.49, 2.49, 2.49, 2.49]}, "bader_charge_e": -0.16, "work_function_eV": {"clean": 3.17, "with_it": 3.68}, "d_band_centre_of_the_bonded_atoms_when_clean_eV": 0.79, "largest_move_of_a_slab_atom_Å": 0.2, "wavenumbers_cm-1": "209 215 963", "poses_and_their_eV_above_it_on_the_structures_mesh": [["C to 1 N and 4 Ti", 0.0], ["C to 1 Ti", 3.24]], "structure_Å": "C1 0.00 0.00 1.12; Ti(s) -2.14 -0.43 -0.08; Ti(s) 0.42 -2.14 -0.08; Ti(s) -0.42 2.14 -0.08; Ti(s) 2.14 0.43 -0.08; N(s) 0.00 0.00 -0.20"}, "run_times": ["a search for a fragment's poses with the learned potential PET-MAD (97 atoms): 54 s on 16 vCPUs (AMD EPYC).", "relaxations with a learned potential, and not DFT (97 atoms): 3 s on one shared H100.", "rev-vdW-DF2 relaxation of a slab, 3 runs (96 to 97 atoms): 72 to 91 s each on 16 vCPUs (Intel Xeon).", "rev-vdW-DF2 single point on a slab, with a search for lower electronic states, 3 runs (96 to 97 atoms): 50 to 402 s each on 16 vCPUs (AMD EPYC, Intel Xeon).", "r²SCAN+rVV10 single point on a slab, with a search for lower electronic states, 2 runs (96 to 97 atoms): 116 to 131 s each on 16 vCPUs (AMD EPYC).", "optB88-vdW single point on a slab, with a search for lower electronic states, 2 runs (96 to 97 atoms): 62 to 105 s each on 16 vCPUs (AMD EPYC, Intel Xeon).", "RPBE single point on a slab, with a search for lower electronic states, 2 runs (96 to 97 atoms): 47 to 52 s each on 16 vCPUs (AMD EPYC, Intel Xeon).", "rev-vdW-DF2 force constants of an adsorbate by finite differences in the DFT code (97 atoms): 287 s on 16 vCPUs (Intel Xeon)."]}